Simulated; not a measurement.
{"formula": "InW2O2F6", "space_group": "Cm", "property": "magnetic ground state among collinear orders", "method": {"name": "r²SCAN+U (U = 3 eV on W)", "program": "dft", "known_error": "On oxides and halides with a U in our tests, it told rightly whether a magnet has a net moment or is an antiferromagnet in 158 of 184, missed measured ordered moments by 0.3 μB on average, and gave an order to 10 of 11 that really have none. Its competing phases and elements may have used any of our builds. Put on one zero, their energies agreed within 0.13 meV per atom in nine of ten, but about one magnetic run in fifty ended in another state."}, "notes": ["The moments are spins alone, and a site's is that within a sphere whose radius is about 0.4 of its atom's shortest bond. That holds only a third to three quarters of a 4d or 5d ion's spin.", "A label such as W2 counts that element's sites, in the structure's order.", "The values with spin–orbit coupling rest on a further run, with no atom moved and the spins started along c. All the others leave it out.", "The polarisation is averaged over about 0.1 eV.", "The magnetic orders were compared without spin–orbit coupling, which is strong on W, and can change which is lowest."], "caution": "Some of these results are doubtful; see the notes after them.", "structure": {"cell": {"a": 9.302, "b": 3.765, "c": 10.322, "beta": 112.93}, "sites": [["In", "2a", 0, 0, 0], ["W", "2a", 0.4465, 0, 0.3138], ["W", "2a", 0.4658, 0, 0.6463], ["O", "2a", 0.9474, 0, 0.3176], ["O", "2a", 0.9687, 0, 0.6322], ["F", "2a", 0.2857, 0, 0.1205], ["F", "2a", 0.312, 0, 0.435], ["F", "2a", 0.3215, 0, 0.7359], ["F", "2a", 0.5871, 0, 0.2119], ["F", "2a", 0.6009, 0, 0.5243], ["F", "2a", 0.616, 0, 0.8399]], "relaxed_in": "r²SCAN+U (U = 3 eV on W)", "starting_structure": "a calculated one from the Open Quantum Materials Database"}, "values": {"magnetic_order": "ferromagnetic", "kind_of_order_is_decided_in_this_method": false, "net_moment_μB_per_formula_unit": 3.0, "magnetisation_T": 0.21, "site_moments_μB": {"W2": 0.64, "W1": 0.75, "O1": -0.16, "O2": -0.11, "F2": 0.03, "F6": 0.04, "F1": 0.04, "F4": 0.04, "F3": 0.04}, "spin_polarisation_at_fermi_level_percent": 100, "whole_band_gap_of_the_insulating_spin_eV": 2.73, "with_spin_orbit": {"sizes_of_spin_moments_μB": {"W": 0.67, "O": 0.12}, "net_spin_moment_μB_per_formula_unit": 2.93}, "without_it_on_the_same_k_points": {"sizes_of_spin_moments_μB": {"W": 0.69, "O": 0.13}, "net_spin_moment_μB_per_formula_unit": 3.0}, "list_of_orders": [{"order": "parallel spins", "energy_meV_per_magnetic_atom": 0}, {"order": "spins opposed in none of the W1–W2 pairs at 3.37 Å, none of the W2–W2 pairs at 3.76 Å, none of the W1–W1 pairs at 3.76 Å, none of the W2–W2 pairs at 5.02 Å and all of the W1–W2 pairs at 6.86 Å", "energy_meV_per_magnetic_atom": 0.1}, {"order": "spins opposed in none of the W1–W2 pairs at 3.37 Å, none of the W2–W2 pairs at 3.76 Å, none of the W1–W1 pairs at 3.76 Å, all of the W2–W2 pairs at 5.02 Å and all of the W1–W2 pairs at 6.86 Å", "energy_meV_per_magnetic_atom": 0.4}, {"order": "spins opposed in none of the W1–W2 pairs at 3.37 Å, all of the W2–W2 pairs at 3.76 Å, all of the W1–W1 pairs at 3.76 Å, half of the W2–W2 pairs at 5.02 Å and half of the W1–W2 pairs at 6.86 Å", "energy_meV_per_magnetic_atom": 235}]}, "ground_state": {"method": "r²SCAN+U", "program": "dft", "energy_above_hull_meV_per_atom": 102}, "notes_on_the_results": {"notes": ["By their coarse meshes of k-points, the list's energies can be several meV off.", "The crystal's relaxation began in space group C2/m with 11 atoms in the primitive cell, and didn't keep that symmetry.", "The lowest calculated mixture of competing phases rests on the fitted energy of W, with which that metal's compounds are usually off by 0.1 eV for each of its atoms, and seldom by over 0.3. Alloys and other metal-rich compounds of W are left out in r²SCAN+U, and one of them might lower the mixture.", "The magnetic order is undecided, since the lowest states are too close to rank with confidence. One of them has opposed spins and no net moment, and the values are for another. The pairs that O bridges at over 140° are W–O–W at 3.76 Å (170 to 178°).", "This is the lowest state found from 37 collinear starts. The list's distances and energies, per W, are from rougher runs with fewer k-points, on one structure close to the final one. The list leaves out further states.", "The electrons with a U may settle in several states, and this is the lowest that a search found in this cell.", "It is a half-metal, with its gap in the minority spin.", "A U works against bonds between atoms of Mo or W, and favours moments in their place. In our tests the U stretched the Mo–Mo pairs of four halides 0.6 to 0.7 Å beyond their measured lengths, which r²SCAN alone missed by 0.2 to 0.3. It stretched two other crystals' by 0.2, and left several as they were. In this crystal, atoms of Mo or W have moments, and their polyhedra share edges or faces. Not all such neighbours really bond. But if these do, their moments, their couplings and the gap may be false, and a form with shorter bonds may be more stable. An oxide may also seem much more stable than it is: of 36 with such moments, the U lowered the energy above the hull in 28, and by over 100 meV per atom in 11.", "The crystal comes out as a metal with its U, which suits insulators: a U favours moments, and an order of charges or orbitals that would open a gap can be missed."]}}